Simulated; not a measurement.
{"formula": "Sc5MgZn3", "space_group": "P6_3/mcm", "property": "plasma frequency and Fermi velocity", "method": {"name": "r²SCAN", "program": "The DFT code and BoltzTraP2 26.3.1", "known_error": "In our tests on 28 metals, its plasma frequencies missed the measured ones by 13% in the median and were mostly too high, most of all in the magnets Fe and FeSn, at 1.7 and 2.6 times the measured."}, "notes": ["BoltzTraP2 interpolated the bands from 832 irreducible k-points. The sums over the Fermi surface are at 300 K, without spin–orbit coupling. The plasma frequency is Drude's, unscreened. All electrons are taken to have one mean free path λ, which isn't calculated. Correlations that make electrons heavier are left out."], "structure": {"cell": {"a": 8.283, "c": 6.104}, "sites": [["Sc", "4d", "1/3", "2/3", 0], ["Sc", "6g", 0.3225, 0, 0.25], ["Mg", "2b", 0, 0, 0], ["Zn", "6g", 0.6526, 0, 0.25]], "relaxed_in": "r²SCAN", "starting_structure": "a calculated one from the Alexandria database"}, "values": {"plasma_frequency_eV": 2.3, "rms_fermi_velocity_1e5_m_per_s": 2.05, "resistivity_times_mean_free_path_1e-16_ohm_m2": 20.7, "lowest_plasma_frequency_eV": 2.14, "highest_plasma_frequency_eV": 2.58, "resistivity_times_mean_free_path_along_best_axis_1e-16_ohm_m2": 17.2, "resistivity_times_mean_free_path_along_worst_axis_1e-16_ohm_m2": 23.2}, "ground_state": {"method": "r²SCAN", "program": "dft", "energy_above_hull_meV_per_atom": 46, "magnetic_order": "none"}, "notes_on_the_results": {"notes": ["The plasma frequency is 2.14 eV in the ab plane and 2.58 along c, with a root mean square of 2.30. On their own k-mesh, these sums have 0.97 states per eV and atom at the Fermi level.", "The resistivity times λ is 23.2 × 10⁻¹⁶ Ω m² in the ab plane and 17.2 along c, with a harmonic mean of 20.7."]}, "run_times": {"this_property": ["r²SCAN single point with band energies, 9 runs (18 atoms, 175 k-points): from 8 s (bands at 60 k-points) to 60 s (bands at 832 k-points) on 16 vCPUs, summing to 4.5 min.", "BoltzTraP2, band interpolation and Boltzmann transport, 5 runs (18 atoms): from 3 s (12 bands, 35 irreducible k-points) to 10 s (12 bands, 832 irreducible k-points) on 4 vCPUs (Intel Xeon), summing to 27 s.", "Together these used 75 vCPU-minutes."]}}